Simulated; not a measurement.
{"property": "capture of carriers at a defect's level", "host": "Hf₀.₅Zr₀.₅O₂ in hafnia's polar orthorhombic form, with Hf and Zr in alternate (001) planes", "formula": "HfZrO4", "space_group": "Pc", "defect": "La on a site of Zr next to Sc on a site of Hf", "symbol": "La_Zr–Sc_Hf", "level": "(+2/+1)", "series": ["Capture at the levels of La_Zr–Sc_Hf in Hf₀.₅Zr₀.₅O₂ in hafnia's polar orthorhombic form, with Hf and Zr in alternate (001) planes", "Capture at the (+2/+1) level of La_Zr in Hf₀.₅Zr₀.₅O₂ in hafnia's polar orthorhombic form, with Hf and Zr in alternate (001) planes, alone and with a neighbouring defect", "Capture at the (+2/+1) level of Sc_Hf in Hf₀.₅Zr₀.₅O₂ in hafnia's polar orthorhombic form, with Hf and Zr in alternate (001) planes, alone and with a neighbouring defect"], "method": "Every value is calculated by DFT, and not measured, in our plane-wave PAW DFT code. Each is under its method's name: the screened hybrid HSE06; DD-r²SCAN, which is r²SCAN with a share of 1/ε∞ = 0.205 of unscreened exact exchange; the middle-range hybrid HISS; or plain r²SCAN, whose gap is too narrow. The cell has 144 sites, on r²SCAN's lattice, with one mean-value k-point and smooth cutoffs centred on 510 eV (HSE06 and HISS) and 540 eV (DD-r²SCAN and r²SCAN). Each charge's start came from a search of many sites, shapes and spins in r²SCAN and HSE06, on an earlier build. HSE06 relaxed those starts. To find two states that a downhill path joins, one charge's structure is then given the other charge and relaxed. Each method relaxed both states at those spins, and followed each along the line through the minima, with closed shells kept unpolarised. Lower electronic states were searched for at both minima's structures, and not at the other points. The points take a looser SCF tolerance than the default, which moved a test's energy by under 0.2 meV. Where the carrier leaves its orbital on the defect, the difference of the two curves is extended as a straight line. Levels have Kumagai and Oba's correction (Phys. Rev. B 89, 195205), and count from that method's own band edges. The ions beyond the cell are added, as a second vibration that a point charge displaces, to the relaxation energies, Huang–Rhys factors, light, barriers and cross-sections. Cross-sections follow Alkauskas, Yan and Van de Walle (Phys. Rev. B 90, 075202), on each method's anharmonic curves. All take HSE06's electron–phonon coupling with the bands within 26 meV of the edge, uncorrected for the cell's charge, and a point charge's Sommerfeld factor at HSE06's harmonic mean mass. That analysis is by our own code. There is no spin–orbit coupling, dispersion term, vibrational entropy or narrowing of the gap by vibrations.", "lab_check": {"result": "This kind missed most of the marks that were set before it was compared with measurements. Only its levels passed. The figures are HSE06's, mostly for Si, Ge and GaN, and no gate oxide or silicon nitride was checked.", "levels": "Passed in HSE06 and DD-r²SCAN, and missed in the other two. 55 of 57 were found, and missed by 0.13 eV on average (10% of the gap), and by up to 0.67. DD-r²SCAN's missed by 0.13, HISS's by 0.18 and r²SCAN's by 0.28. Differences within a host missed by 0.14 eV, which is 90% of their mean size, though those over 0.2 eV had the right sign in 93% of pairs. The only three in oxides (Ga₂O₃ and ZnO) were all about 0.4 eV too shallow (34 to 71% of their depth). HSE06's gaps of GaN and AlN are 8% too narrow, and the other hybrids' 5 to 16% too wide. Oxides' gaps may be further off.", "relaxation_energies": "Missed. 20 were too large by 0.17 eV on average (53% of the measured mean), as an offset and not a factor, and the other hybrids' were larger still. In GaN about 0.07 eV of that comes from how the measured ones are defined. Changes within a host were good to 28%, and those over 0.1 eV had the right sign in 96% of pairs. Ten phonon energies were 37% too low, largely as they leave out the ions beyond the cell.", "light": "Missed. All 16 energies were too low, by 0.45 eV on average (17%; DD-r²SCAN's missed by 12% and HISS's by 11%) and by up to 1.3 in ZnO, though changes over 0.2 eV within a host all had the right sign. Ten widths in GaN were within 11% on average, but their order was unreliable.", "cross_sections": "Missed badly. 30 of 44 got a value. The 16 that release under three times their relaxation energy were off by a median factor of 10, and by up to 10⁵. The other 14 were off by a median factor of about 6,000, and by up to 10¹⁰ or more, nearly all too low, as were all 7 at attractive centres.", "barriers": "Missed. The cross-sections' own had a value for only 11, which missed by 0.02 eV on average, or as much as their size. Of the 16 classical barriers on the curves, 8 were under 0.1 eV, and the rest were 0.12 to 2.3 eV. So a high barrier or a small cross-section here doesn't show that the real capture is slow."}, "known_error": "A random sample, of 69 levels of 25 defects, was repeated in HSE06 in a cell about twice as large, at one k-point. In gaps over 2 eV the levels moved by 0.3% of the gap on average, the relaxation energies by 1.5% of their mean and the barriers by 5% of theirs. In narrower gaps those were 1.3%, 7% and 27%, the last mostly in a few cases. Cross-sections typically moved under twofold, but at worst by over 10⁵ (in Ge). By the later, fuller set of those repeats, about one in nine distances between the minima, and one in seven Huang–Rhys factors, moved by 10% or more. Searching 26 crossings in all coordinates changed their barriers by about 20% of their mean, and lowered 5 by over 0.1 eV. In a small cell, VASP's HSE06 repeated 172 sums of the two relaxation energies to 0.3% of their mean in the wider gaps, and to 0.5% in the narrower. In one more it ended in another electronic state, and was 55% higher. A barrier that rests on an extended curve is rough. Searching 61 defects again, with three times the random moves, found a lower state at 7 of their 183 stable charges (4%).", "definitions": "Q is the mass-weighted distance along the straight line from the higher charge's minimum (x = 0) to the lower's (x = 1). A charge's relaxation energy is its energy at the other's structure above its own minimum. Its phonon energy is from the cell's curvature along Q about that minimum, and its Huang–Rhys factor counts the phonons in its relaxation. A barrier on the curves is the least classical energy at which the two states meet, with the carrier at its band's edge. Tunnelling or a crossing off the line can make a real activation energy far lower, and a repulsive centre's field adds to it. Marcus's is (released − λ)²/4λ, for the mean relaxation energy λ, where the two are within twofold. A capture is inverted if it releases more than the final charge's relaxation energy. Light's energies are vertical ones, between the level and that band's edge. They're given where they lie in the gap and both charges keep the carrier on the defect, and don't show that it glows. A width is at half height, for a Gaussian. It takes one vibration along the line for all those in the cell, and so is narrower than they would give wherever soft and stiff ones both take part. A cross-section is for direct capture by many phonons alone, into one final structure, and is the coefficient over √(3kT/m), with the density-of-states mass. It leaves out capture through excited or hydrogen-like states, other vibrations, Auger capture and light, so a real one can be far larger. The carrier is taken to be in its band, though many oxides trap holes by themselves. A host's atom between the sites, with an empty site beside it, has sometimes just swung aside by about 1 Å, with its bonds whole. A small v is a vacancy.", "notes_with_values_in_HSE06_unless_they_name_another_method": ["In this host HSE06 traps a hole with no defect, about 0.35 eV from its band's edge. So a defect binds one only by as much as its level is deeper than that.", "Some of these results are doubtful; see the notes after them."], "band_gap_eV": {"HSE06": 5.62, "DD-r²SCAN": 6.33, "HISS": 6.49, "r²SCAN": 4.47}, "level_above_valence_band_eV": {"HSE06": 0.41, "DD-r²SCAN": 0.75, "HISS": 0.81, "r²SCAN": -0.17}, "distance_between_the_minima_u½Å": {"HSE06": 3.11, "DD-r²SCAN": 3.13, "HISS": 3.25, "r²SCAN": 2.64}, "longest_move_of_an_atom_Å": {"HSE06": 0.27, "DD-r²SCAN": 0.27, "HISS": 0.18, "r²SCAN": 0.23}, "part_of_each_relaxation_energy_from_ions_beyond_the_cell_eV": 0.29, "states": [{"charge": 2, "net_spin_μB": 2, "structure_in_HSE06": "One La lies on a 7-fold site of Zr, with 8 O at 2.31 to 2.86 Å. One Sc lies 0.35 Å from a 7-fold site of Hf, with 7 O at 2.02 to 2.29 Å. Those two atoms are 3.83 Å apart. Of the host's other atoms, these have drawn together: O–O from 2.72 to 1.46 Å. Of the host's other atoms, these have drawn apart: O–Hf from 2.14 to 3.18 Å.", "relaxation_is_a_rough_one_from_an_extended_curve_in": "HSE06, DD-r²SCAN, HISS and r²SCAN", "relaxation_energy_eV": {"HSE06": 1.03, "DD-r²SCAN": 1.11, "HISS": 1.32, "r²SCAN": 0.87}, "phonon_energy_meV": {"HSE06": 28, "DD-r²SCAN": 29, "HISS": 29, "r²SCAN": 23}, "Huang_Rhys_factor": {"HSE06": 30.0, "DD-r²SCAN": 32.0, "HISS": 39.0, "r²SCAN": 29.0}}, {"charge": 1, "net_spin_μB": 1, "structure_in_HSE06": "One La lies on a 7-fold site of Zr, with 8 O at 2.30 to 2.92 Å. One Sc lies 0.35 Å from a 7-fold site of Hf, with 7 O at 2.03 to 2.29 Å. Those two atoms are 3.85 Å apart. Of the host's other atoms, these have drawn together: O–O from 2.72 to 1.46 Å. Of the host's other atoms, these have drawn apart: O–Hf from 2.14 to 3.18 Å.", "relaxation_energy_eV": {"HSE06": 1.48, "DD-r²SCAN": 1.53, "HISS": 1.45, "r²SCAN": 1.02}, "phonon_energy_meV": {"HSE06": 31, "DD-r²SCAN": 32, "HISS": 31, "r²SCAN": 30}, "Huang_Rhys_factor": {"HSE06": 41.0, "DD-r²SCAN": 42.0, "HISS": 42.0, "r²SCAN": 28.0}}], "electron_capture": {"reaction": "La_Zr–Sc_Hf(+2) + e⁻ → La_Zr–Sc_Hf(+1)", "centre": "attractive", "energy_released_eV": {"HSE06": 5.21, "DD-r²SCAN": 5.58, "HISS": 5.68, "r²SCAN": 4.64}, "barrier_rests_on_an_extended_curve_in": "HSE06, DD-r²SCAN, HISS and r²SCAN", "barrier_on_the_curves_eV": {"DD-r²SCAN": "over 2.5", "HISS": "over 2.5", "r²SCAN": "over 2.5"}, "Marcus's_barrier_eV": {"HSE06": "over 2.5", "DD-r²SCAN": "over 2.5", "HISS": "over 2.5", "r²SCAN": "over 2.5"}, "emitted_light_eV": {"HSE06": 3.73, "DD-r²SCAN": 4.05, "HISS": 4.23, "r²SCAN": 3.62}, "its_width_at_0_K_eV": {"HSE06": 0.62, "DD-r²SCAN": 0.63, "HISS": 0.58, "r²SCAN": 0.49}, "doubts_on_the_cross_section": "In HSE06 the capture releases over three times its relaxation energy, where one vibration gives far too little, and other routes usually take over. An attractive centre often captures much faster through its hydrogen-like states.", "direct_multiphonon_cross_section_at_300_K_cm²": {"HSE06": "under 1e-24", "DD-r²SCAN": "under 1e-24", "HISS": "under 1e-24", "r²SCAN": "under 1e-24"}, "in_HSE06": {"coupling_eV_per_u½Å": 0.0059, "coupling_taken_at": "La_Zr–Sc_Hf(+2)", "Sommerfeld_factor_at_300_K": 18.0}}, "hole_capture": {"reaction": "La_Zr–Sc_Hf(+1) + h⁺ → La_Zr–Sc_Hf(+2)", "centre": "repulsive", "energy_released_eV": {"HSE06": 0.41, "DD-r²SCAN": 0.75, "HISS": 0.81, "r²SCAN": -0.17}, "barrier_rests_on_an_extended_curve_in": "DD-r²SCAN, HISS and r²SCAN", "barrier_on_the_curves_eV": {"DD-r²SCAN": 0.03, "HISS": 0.05}, "Marcus's_barrier_eV": {"HSE06": 0.14, "DD-r²SCAN": 0.06, "HISS": 0.06, "r²SCAN": 0.33}, "absorbed_light_that_frees_the_carrier_eV": {"HSE06": 1.89, "DD-r²SCAN": 2.28, "HISS": 2.27, "r²SCAN": 0.85}, "direct_multiphonon_cross_section_at_300_K_cm²": {"HSE06": 1.3e-17, "DD-r²SCAN": 2.7e-16, "HISS": 1.2e-16, "r²SCAN": 1.6e-21}, "its_range_among_the_hybrids_in_decades": 1.3, "in_HSE06": {"coupling_eV_per_u½Å": 0.042, "coupling_taken_at": "La_Zr–Sc_Hf(+2)", "Sommerfeld_factor_at_300_K": 0.016, "coefficient_at_300_K_cm³_per_s": 9.3e-11, "cross_section_cm²": {"150 K": 7.1e-19, "450 K": 5.1e-17}, "its_activation_energy_near_300_K_eV": 0.1}}, "agreement_between_methods": {"the_level_lies": {"in the gap's lower half": "HSE06, DD-r²SCAN and HISS", "outside the gap": "r²SCAN"}, "the_lower_barrier_on_the_curves_is": {"the hole's": "HSE06, DD-r²SCAN, HISS and r²SCAN"}, "the_electron's_capture_is": {"inverted": "HSE06, DD-r²SCAN, HISS and r²SCAN"}, "the_hole's_capture_is": {"not inverted": "HSE06, DD-r²SCAN, HISS and r²SCAN"}, "range_of_λ_among_the_hybrids_as_percent_of_its_mean": 10}, "atoms_in_HSE06": {"orbital_that_takes_the_carrier": "By Löwdin's projections at x = 0.5 and one k-point, which can make like atoms differ, it has 39% on O13 (mostly p) and 36% on O12 (mostly p), and 9% on the half of the atoms that is furthest from the defect.", "bonds_and_near_distances_that_change_most_Å_from_+2_to_+1": ["O12–O13 2.28 → 2.69", "Hf3–O13 2.357 → 2.145", "Hf2–O12 2.092 → 2.000", "O12–La1 2.452 → 2.371", "Hf1–O14 2.183 → 2.265", "Hf1–O15 2.208 → 2.280", "Zr1–O1 2.191 → 2.257"], "columns": "atom | place at x = 0, in Å from the defect's middle | move to x = 1, in Å | moments at x = 0 and 1, in μB | Bader charges likewise", "nearest_atoms": ["Sc1 | 0.06 -1.44 -1.26 | 0.01 -0.01 0.00 | 0.00 0.00 | 2.15 2.14", "O1 | -1.30 -2.24 0.01 | 0.00 0.01 0.01 | 0.00 0.00 | -1.36 -1.36", "O2 | 0.17 0.45 -2.02 | -0.01 -0.01 0.00 | 0.00 0.00 | -0.73 -0.73", "O3 | 1.25 -2.50 -2.54 | 0.01 -0.01 -0.01 | 0.00 0.00 | -1.39 -1.39", "O4 | 0.70 -0.65 0.57 | 0.00 0.01 0.00 | 0.53 0.54 | -1.00 -1.00", "O5 | -1.48 -2.13 -2.55 | 0.01 0.00 0.00 | 0.00 0.00 | -1.39 -1.39", "O6 | 1.40 -2.54 0.07 | 0.00 0.00 -0.01 | 0.34 0.33 | -1.17 -1.18", "O7 | 1.58 0.11 -2.01 | -0.01 -0.01 0.00 | 0.00 0.00 | -0.78 -0.78", "O8 | 1.29 2.71 2.64 | 0.01 0.00 0.00 | 0.00 0.00 | -1.38 -1.38", "O9 | -1.93 0.40 0.25 | -0.04 0.02 0.06 | 0.00 0.00 | -1.36 -1.36", "O10 | 1.49 2.73 -0.06 | 0.00 0.00 0.01 | 0.00 0.00 | -1.38 -1.38", "O11 | -1.36 3.04 -0.06 | 0.00 0.00 0.00 | 0.00 0.00 | -1.39 -1.39", "O12 | -1.03 0.37 3.24 | 0.21 0.14 0.10 | 0.44 0.00 | -1.09 -1.36", "Hf1 | -2.53 1.70 3.87 | 0.02 -0.13 -0.04 | -0.01 0.00 | 2.77 2.77", "Hf2 | 0.18 -1.21 3.87 | -0.01 0.07 0.00 | 0.01 0.00 | 2.78 2.77", "Zr1 | -2.80 -1.17 1.19 | -0.05 0.03 0.06 | 0.00 0.00 | 2.74 2.74", "O13 | -3.26 -0.03 3.02 | -0.16 -0.05 0.01 | 0.45 0.00 | -1.10 -1.38", "O14 | -1.25 2.98 5.10 | -0.01 -0.01 0.00 | 0.00 0.00 | -1.38 -1.38", "O15 | -4.08 2.58 2.57 | -0.02 0.00 -0.02 | 0.00 0.00 | -1.38 -1.39", "O16 | -5.97 0.54 3.09 | -0.09 0.01 -0.01 | 0.02 0.00 | -1.37 -1.38", "Hf3 | -5.16 -1.15 3.85 | 0.03 0.04 -0.04 | 0.01 0.00 | 2.78 2.78"]}, "curves_in_HSE06": {"columns": "x | Q in u½Å | the cell's energy in eV above its own minimum, of La_Zr–Sc_Hf(+2) | of La_Zr–Sc_Hf(+1). Brackets mark a point that the curve leaves out, as one charge's electrons are changing their state there or before it, and a dash one that wasn't obtained.", "points": ["-1.45 | -4.51 | 2.636 | –", "-1.11 | -3.46 | 1.432 | –", "-0.76 | -2.38 | 0.627 | –", "-0.40 | -1.26 | 0.164 | (1.812)", "0.00 | 0.00 | 0.000 | 1.194", "0.25 | 0.78 | 0.054 | 0.662", "0.50 | 1.56 | 0.206 | 0.290", "0.75 | 2.33 | 0.429 | 0.072", "1.00 | 3.11 | (0.626) | 0.000", "1.35 | 4.20 | (0.746) | 0.138", "1.73 | 5.37 | (1.183) | 0.603", "2.10 | 6.54 | (1.961) | 1.410", "2.48 | 7.74 | (3.139) | 2.620"]}, "host_crystal": {"primitive_cell_Å": ["0.0000 5.0511 0.0000", "-0.0077 0.0000 5.0781", "5.2654 0.0000 -0.0080"], "supercell_matrix": [[-2, 1, -1], [1, -2, -1], [-1, -2, 1]], "nearest_image_Å": 12.5, "means_over_directions_in_r²SCAN": {"optical_permittivity": 4.88, "static_permittivity": 23.6, "mean_longitudinal_optical_phonon_meV": 83}, "masses_of_one_band_and_valley_in_HSE06": {"electron": {"density_of_states": 1.8, "harmonic_mean": 1.8}, "hole": {"density_of_states": 2.5, "harmonic_mean": 1.7}}}, "notes_on_the_results": {"notes_with_values_in_HSE06_unless_they_name_another_method": ["The search for starts, in HSE06 or r²SCAN, met a state well under its own lowest La_Zr–Sc_Hf(+2), at this charge or another, in which the host had rearranged further or another defect had formed. That state wasn't taken as a start.", "The search for starts, in HSE06 or r²SCAN, met a state well under its own lowest La_Zr–Sc_Hf(+1), at this charge or another, in which the host had rearranged further or another defect had formed. That state wasn't taken as a start.", "In r²SCAN the level lies outside the gap, so one of the two charges would give up its carrier to a band.", "With no defect, this host traps two holes in HSE06 as an O–O bond, and this level is little deeper than that, if at all. "]}, "run_times": ["HSE06 relaxation and search for lower electronic states in our DFT code, 3 runs (144 atoms): 32 to 42 s each on one H100.", "HSE06 in our DFT code: both charges' relaxations, the points of both curves, and the searches for lower electronic states (144 atoms): 274 s on one H100.", "HSE06 relaxation of the perfect supercell, and band edges in the primitive cell, in our DFT code (144 atoms): 24 s on one H200.", "HSE06 electron–phonon couplings with the band edges in our DFT code (144 atoms): 103 s on one H100.", "DD-r²SCAN in our DFT code: both charges' relaxations, the points of both curves, and the searches for lower electronic states (144 atoms): 378 s on one H100.", "DD-r²SCAN relaxation of the perfect supercell, and band edges in the primitive cell, in our DFT code (144 atoms): 24 s on one H200.", "HISS in our DFT code: both charges' relaxations, the points of both curves, and the searches for lower electronic states (144 atoms): 389 s on one H100.", "HISS relaxation of the perfect supercell, and band edges in the primitive cell, in our DFT code (144 atoms): 34 s on one H200.", "r²SCAN in our DFT code: both charges' relaxations, the points of both curves, and the searches for lower electronic states (144 atoms): 1,146 s on 32 vCPUs (Intel Xeon 6975P-C).", "r²SCAN relaxation of the perfect supercell, and band edges in the primitive cell, in our DFT code (144 atoms): 17 s on 32 vCPUs (AMD EPYC)."]}